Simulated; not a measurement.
{"formula": "Cu7Ti10S20", "space_group": "Cm", "property": "magnetic ground state among collinear orders", "method": {"name": "r²SCAN", "program": "dft", "known_error": "On metals with no moment on V to Ni or in an f shell in our tests, it told rightly whether a magnet has a net moment or is an antiferromagnet in 4 of 7, gave moments to 7 of 18 that have no magnetic order, and made weak magnets' moments several times too large. Its competing phases and elements may have used any of our builds. Put on one zero, their energies agreed within 0.13 meV per atom in nine of ten, but about one magnetic run in fifty ended in another state."}, "notes": ["The moments are spins alone, and a site's is that within a sphere whose radius is about 0.4 of its atom's shortest bond.", "A label such as Ti6 counts that element's sites, in the structure's order.", "Without a U, r²SCAN can turn an insulating sulfide or selenide with moments into a metal, as r²SCAN did GaV₄S₈ in our tests, though most such metals had no gap in HSE06 either."], "caution": "Some of these results are doubtful; see the notes after them.", "values": {"magnetic_order": "antiferromagnetic", "kind_of_order_is_decided_in_this_method": false, "net_moment_μB_per_formula_unit": 0.0, "site_moments_μB": {"Ti6": [0.03, -0.03], "Ti9": [0.34, -0.34], "Ti10": [0.06, -0.06]}, "list_of_orders": [{"order": "spins opposed in all of the Ti9–Ti9 pairs at 3.44 Å, half of the Ti4–Ti9 pairs at 9.10 Å and none at 20.83 Å", "energy_meV_per_magnetic_atom": -4.1}, {"order": "spins opposed in none of the Ti9–Ti9 pairs at 3.44 Å, none of the Ti4–Ti9 pairs at 9.10 Å and all at 20.83 Å", "energy_meV_per_magnetic_atom": -1.5}, {"order": "parallel spins", "energy_meV_per_magnetic_atom": 0}]}, "structure": {"cell": {"a": 12.752, "b": 3.442, "c": 29.771, "beta": 98.69}, "sites": [["Cu", "2a", 0, 0, 0], ["Cu", "2a", 0.0006, 0, 0.2071], ["Cu", "2a", 0.0022, 0, 0.4036], ["Cu", "2a", 0.4216, 0, 0.8332], ["Cu", "2a", 0.4994, 0, 0.1043], ["Cu", "2a", 0.5029, 0, 0.7029], ["Cu", "2a", 0.9212, 0, 0.5339], ["Ti", "2a", 0.2081, 0, 0.8176], ["Ti", "2a", 0.2119, 0, 0.6185], ["Ti", "2a", 0.2145, 0, 0.0183], ["Ti", "2a", 0.2159, 0, 0.4188], ["Ti", "2a", 0.2162, 0, 0.22], ["Ti", "2a", 0.7074, 0, 0.5183], ["Ti", "2a", 0.7116, 0, 0.3194], ["Ti", "2a", 0.7121, 0, 0.9171], ["Ti", "2a", 0.7138, 0, 0.1181], ["Ti", "2a", 0.7166, 0, 0.7185], ["S", "2a", 0.0941, 0, 0.1447], ["S", "2a", 0.0959, 0, 0.7441], ["S", "2a", 0.0955, 0, 0.5444], ["S", "2a", 0.0986, 0, 0.3447], ["S", "2a", 0.0998, 0, 0.9427], ["S", "2a", 0.3226, 0, 0.2929], ["S", "2a", 0.3263, 0, 0.0923], ["S", "2a", 0.325, 0, 0.8924], ["S", "2a", 0.3286, 0, 0.6923], ["S", "2a", 0.328, 0, 0.4926], ["S", "2a", 0.5933, 0, 0.0431], ["S", "2a", 0.5958, 0, 0.2455], ["S", "2a", 0.5954, 0, 0.4449], ["S", "2a", 0.5957, 0, 0.8436], ["S", "2a", 0.5996, 0, 0.6438], ["S", "2a", 0.8243, 0, 0.593], ["S", "2a", 0.8268, 0, 0.1926], ["S", "2a", 0.8264, 0, 0.9923], ["S", "2a", 0.8283, 0, 0.3927], ["S", "2a", 0.8288, 0, 0.7919]], "relaxed_in": "r²SCAN", "starting_structure": "a calculated one from the Materials Project"}, "ground_state": {"method": "r²SCAN", "program": "dft", "energy_above_hull_meV_per_atom": 51}, "notes_on_the_results": {"notes": ["By their coarse meshes of k-points, the list's energies can be several meV off.", "The magnetic order is undecided, since the lowest states are too close to rank with confidence. One of them has a net moment of 1.1 μB per formula unit, and the values are for another. Spins are opposed in all of the Ti9–Ti9 pairs at 3.44 Å. The spins form alternating (1 1 −1) layers, 3.3 Å apart. DFT often gives a metal weak moments that the real one lacks, so this one's may not be real.", "This is the lowest state found from seven collinear starts. The list's distances and energies, per magnetic atom, are from rougher runs with fewer k-points, on the structure relaxed from parallel spins. The order that ends lowest has all of Ti9–Ti9 at 3.44 Å opposed. With the two compared states relaxed and with the full k-points, this state lies 1.9 meV per magnetic atom below parallel spins. The list leaves out the state without moments, which lies at +2.0. The atoms that count as magnetic here are 1/10 of the Ti."]}}